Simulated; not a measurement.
{"material": "amorphous As₂₉In₁₇Se₅₄", "nominal_atomic_percent": {"As": 29.0, "In": 17.0, "Se": 54.0}, "how_its_cells_were_made": "A learned potential (a NEP) cooled 6 melts of about 100 atoms (starting temperature 1200 K) at 0.7 K/ps, under 0.3 GPa, and another, PET-MAD, annealed them. VASP, in r²SCAN+rVV10 without spin, then relaxed each glass's atoms and volume at 0 K. The melts were cooled under a load, which was chosen to bring six trial glasses near their measured densities. So fast a quench leaves more disorder than a real glass has, and the composition may really crystallise or unmix.", "cell": "Number 5 of 6. One cell's values scatter about the glass's.", "atoms_in_the_cell": {"As": 29, "In": 17, "Se": 54}, "structure": {"method": "A learned potential's quench, last relaxed in r²SCAN+rVV10 by our DFT code.", "cubic_cell_side_angstrom": 14.082, "positions_angstrom": {"As": [[8.41, 2.9, 4.73], [4.69, 9.44, 13.14], [11.62, 3.06, 6.45], [6.91, 11.27, 10.9], [4.39, 2.35, 0.37], [14.0, 7.79, 1.07], [3.72, 14.07, 3.35], [12.7, 13.19, 7.16], [5.72, 12.79, 6.62], [4.15, 5.14, 6.96], [1.76, 12.72, 6.43], [4.22, 11.97, 4.61], [7.79, 11.64, 0.59], [10.78, 5.35, 6.2], [7.65, 6.99, 4.66], [8.89, 11.2, 12.43], [12.38, 12.61, 13.22], [4.86, 2.72, 3.92], [4.69, 11.72, 11.96], [0.56, 0.61, 7.34], [7.0, 2.67, 2.67], [8.54, 13.96, 0.63], [12.18, 9.32, 8.93], [7.33, 7.8, 2.29], [0.66, 10.75, 7.5], [0.43, 12.47, 4.33], [7.62, 0.28, 2.92], [9.66, 4.51, 9.68], [2.02, 7.42, 8.42]], "In": [[4.03, 3.5, 10.75], [11.6, 8.61, 12.61], [2.46, 6.97, 12.07], [7.61, 10.46, 4.17], [10.16, 12.54, 9.78], [10.7, 8.45, 2.48], [0.96, 0.95, 1.33], [1.35, 10.74, 11.42], [0.77, 4.46, 6.41], [7.73, 2.63, 12.53], [0.84, 4.0, 13.09], [4.04, 7.7, 3.55], [8.66, 7.99, 10.38], [0.74, 8.06, 4.66], [11.73, 2.39, 0.13], [6.21, 2.06, 8.64], [12.67, 1.43, 10.07]], "Se": [[5.59, 11.36, 2.75], [0.8, 8.23, 10.36], [0.69, 14.08, 9.66], [8.92, 8.87, 12.91], [12.47, 10.59, 11.02], [2.43, 1.84, 13.13], [2.86, 3.15, 7.1], [5.66, 4.67, 8.86], [5.87, 8.51, 5.38], [12.87, 6.93, 3.09], [12.37, 13.47, 4.79], [3.47, 11.34, 10.0], [1.56, 0.83, 4.06], [4.53, 1.06, 10.26], [14.06, 6.86, 7.22], [0.57, 12.99, 12.69], [3.47, 3.72, 2.17], [9.51, 8.58, 4.96], [5.45, 4.07, 13.0], [1.82, 4.77, 10.6], [7.58, 13.18, 9.74], [8.74, 5.21, 7.54], [11.16, 7.36, 9.99], [5.72, 4.69, 5.1], [13.83, 3.33, 1.43], [12.43, 9.78, 0.88], [7.92, 12.21, 6.03], [6.92, 9.54, 9.28], [10.9, 0.4, 8.12], [9.72, 1.09, 3.78], [11.0, 0.01, 11.81], [2.89, 13.17, 1.31], [2.3, 9.53, 3.13], [2.65, 9.41, 7.19], [12.57, 3.32, 11.92], [6.11, 1.07, 6.25], [2.3, 5.93, 4.45], [12.43, 14.06, 1.09], [13.42, 10.16, 5.56], [2.36, 9.66, 13.62], [6.77, 0.3, 13.2], [12.78, 6.51, 13.48], [13.21, 3.44, 4.73], [9.15, 6.71, 1.26], [10.29, 10.52, 8.15], [9.8, 4.79, 4.05], [8.61, 2.27, 10.0], [9.33, 3.25, 0.4], [4.79, 7.81, 11.4], [8.11, 5.58, 11.16], [12.93, 3.59, 8.4], [2.14, 5.88, 0.27], [9.47, 11.06, 2.22], [5.44, 6.58, 1.63]]}}, "density": {"method": "The volume that VASP's r²SCAN+rVV10 gave after the learned potential's quench.", "known_error": "It was about 4% under the measured density in 32 chalcogenide glasses and films.", "g_per_cm3": 4.99}, "thermal_conductivity": {"method": "Calculated by the harmonic theory of Allen and Feldman, in r²SCAN+rVV10 without spin, by our plane-wave PAW DFT code. That relaxed the cell's atoms again at its volume, to 0.003 eV/Å, and found its force constants by perturbation theory, at 300 eV and Γ. They were interpolated to 4×4×4 wavevectors. The long-ranged forces of the Born charges are left out in this cell, where the filled and empty levels at that k-point, which may be a defect's, lie within 0.5 eV, and the levels there are smeared by 0.05 eV. A mode's diffusivity sums its couplings to the others by the heat flux, and we gave that sum's delta function a Gaussian's standard deviation of 0.4 meV, which is four spacings of the lower half of the modes. The modes have Bose–Einstein statistics, and the structure is frozen at every temperature. Anharmonicity, the long free paths of sound waves, any electrons' heat and a film's interfaces are left out.", "known_error": "It usually reads low, and it failed its check on changes. For about 35 chalcogenide glasses and films at room temperature, it gave a median of about 0.75 of the measured value, and 0.6 to 1.15 for eight in ten. Most bulk selenides read about 0.7, as did Ge₂Sb₂Te₅, the best-measured film, while one laboratory's films and two Te-rich glasses mostly read high. It followed the changes among bulk Ge–Ga–Se glasses, but among like tellurides it did worse than assuming none. Other temperatures are unchecked, and many such glasses soften or crystallise below 600 K.", "at_300_k_w_per_m_k": 0.163, "along_x_y_and_z_at_300_k_w_per_m_k": [0.166, 0.164, 0.158], "by_temperature_w_per_m_k": {"100 K": 0.147, "150 K": 0.156, "200 K": 0.16, "250 K": 0.162, "300 K": 0.163, "400 K": 0.164, "500 K": 0.164, "600 K": 0.165}}, "run_times": ["r²SCAN+rVV10 relaxation, perturbation theory and Allen–Feldman sums in our DFT code (100 atoms): 952 s on 16 vCPUs (AMD EPYC)."]}